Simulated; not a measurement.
{"material": "amorphous B₅₈Si₄₂ at 2.351 g/cm³", "family": "covalent amorphous films", "design": {"base": "B", "second": "Si", "second_percent": 42, "third": null, "third_percent": 0, "fourth": null, "fourth_percent": 0, "packing": 99}, "nominal_atomic_percent": {"B": 58.0, "Si": 42.0}, "method": "One cell of this glass, which learned potentials quenched from the melt and DFT then relaxed. One cell's values scatter about the glass's. Springs hindered gas molecules from forming while it was hot, and where there is Si they also hinder any O from bonding to C or H. The density is an input. So fast a quench leaves far more dangling bonds than a real film has, and the composition may really crystallise or unmix. VASP then calculated the cells in r²SCAN+rVV10 at one k-point, without spin. A cell counts as relaxed if no force is over 0.15 eV/Å. A learned potential proposes how the ions follow a strain or a field, and directions in which it slides are pinned. That can leave one cell's modulus a fifth too high. The moduli are Voigt's averages, an upper bound. Neighbours are counted within 0.4 Å of the sum of their covalent radii but not across four-membered rings, and their means are over the atoms other than hydrogen. The mean bond length averages each kind of bond's median, and leaves out bonds to hydrogen. The formation energy is from the elements' crystals and molecules, whose runs had their own cutoff and k-meshes, with no correction. The electrons' responses are plain r²SCAN's. The spectrum is of independent electrons on a finer mesh, with the empty bands raised by HSE06's shift. The index is at 633 nm, from ε∞ in a finite field, with that spectrum's dispersion. A defect's absorption can pull a cell's index below √ε∞.", "check_against_measurements": {"summary": "Against measurements on deposited films, at their measured densities, this method's mean error, and its root-mean-square error in a change, were: Young's modulus 15% high and 31% (9 cases, and 4 with no value); index 31% high and 76% (10 cases, and 7 with no value); dielectric constant κ 4% low and 23% (13 cases, and 1 with no value). Over amorphous materials of all sorts, they were 1% high and 2% for 50 bond lengths, and 1% high and 13% for 53 coordination numbers. The index did no better than predicting no change. No formation energy or thermal conductivity was compared.", "properties": {"Young's modulus": {"bar": "missed, with an error in a change of 31%, against a bar of 22% and 143% for predicting no change", "least_change_taken_as_resolved": "37%"}, "dielectric constant κ": {"bar": "missed, with an error in a change of 23%, against a bar of 15% and 40% for predicting no change", "least_change_taken_as_resolved": "27%"}, "mean bond length": {"bar": "missed, with an error in a change of 2.7% among films, against a bar of 2% and 22% for predicting no change", "least_change_taken_as_resolved": "4%"}, "mean coordination number": {"bar": "missed, with an error in a change of 13% (15% among films), against a bar of 10% and 69% for predicting no change", "least_change_taken_as_resolved": "17%"}}, "failed": {"refractive index": "an error in a change of 76%, against a bar of 3.5% and 18% for predicting no change"}}, "atoms_in_the_cell": {"B": 58, "Si": 42}, "density_g_per_cm3": 2.351, "youngs_modulus_gpa": 187.102, "mean_coordination": 5.1, "mean_bond_length_angstrom": 1.996, "formation_energy_ev_per_atom": 0.243, "pressure_gpa": -4.435, "bulk_modulus_gpa": 107.027, "shear_modulus_gpa": 77.402, "hse06_gap_between_levels_at_gamma_ev": 0.53, "failures": ["It gave no response to a field. Its ε∞ was very uneven or far too large, as a level in the gap can make it, and is left out."], "structure_from_the_learned_potential": {"cubic_cell_side_angstrom": 10.846, "positions_angstrom": {"B": [[4.604, 1.289, 4.956], [0.088, 0.42, 0.004], [4.429, 2.19, 6.526], [3.61, 8.127, 6.34], [0.053, 9.469, 10.504], [10.525, 9.33, 8.646], [0.548, 5.049, 8.458], [5.484, 4.27, 10.536], [2.221, 2.894, 4.866], [3.284, 3.52, 3.577], [6.955, 6.636, 9.527], [8.794, 5.989, 6.412], [6.923, 3.473, 9.859], [4.81, 4.063, 4.299], [4.927, 9.082, 3.219], [7.037, 7.247, 4.747], [8.183, 4.719, 9.389], [8.278, 8.423, 5.018], [8.442, 3.437, 10.719], [3.277, 4.393, 5.104], [8.105, 10.484, 10.131], [5.867, 5.131, 1.167], [4.659, 3.911, 6.106], [4.792, 2.43, 3.561], [8.781, 4.169, 1.468], [8.411, 9.606, 8.642], [6.924, 6.58, 0.841], [2.039, 8.943, 6.292], [3.279, 9.535, 7.376], [3.035, 3.26, 6.399], [8.934, 7.204, 4.059], [0.221, 1.353, 9.252], [3.188, 1.718, 3.951], [8.629, 5.973, 1.332], [5.598, 2.733, 5.227], [3.613, 9.624, 2.174], [9.509, 10.451, 7.514], [9.547, 7.51, 5.812], [3.294, 8.303, 3.25], [9.276, 9.012, 10.051], [5.666, 6.016, 10.52], [0.288, 0.179, 7.94], [2.997, 1.581, 5.727], [7.345, 5.076, 2.023], [6.868, 3.582, 0.932], [1.569, 6.134, 7.481], [7.017, 6.069, 6.077], [9.69, 6.004, 4.886], [9.756, 1.284, 7.977], [6.353, 5.025, 9.152], [1.015, 10.594, 9.505], [7.811, 7.52, 6.415], [9.462, 10.316, 0.389], [8.234, 0.523, 8.545], [9.307, 4.998, 0.005], [5.638, 7.473, 3.75], [4.473, 8.294, 4.757], [2.632, 7.994, 4.858]], "Si": [[0.933, 3.239, 9.421], [5.235, 9.325, 6.833], [0.679, 7.733, 0.733], [2.178, 4.86, 2.414], [1.838, 0.147, 6.564], [3.058, 10.421, 9.169], [5.551, 5.309, 7.258], [9.458, 4.767, 7.814], [0.842, 1.467, 1.517], [9.773, 9.727, 5.622], [9.671, 7.443, 2.221], [9.213, 1.497, 10.159], [2.298, 0.218, 2.912], [5.556, 10.365, 4.713], [0.472, 5.197, 4.175], [6.47, 8.324, 1.889], [6.293, 0.168, 0.23], [3.733, 3.403, 9.909], [8.693, 6.989, 10.426], [0.205, 2.996, 4.779], [9.51, 2.771, 6.601], [10.005, 2.775, 2.617], [8.558, 9.495, 2.017], [7.029, 8.242, 8.091], [5.501, 5.544, 3.103], [0.293, 5.586, 10.38], [4.361, 9.572, 0.246], [7.864, 5.223, 4.45], [8.13, 1.645, 3.355], [4.312, 1.544, 8.493], [7.612, 2.912, 5.19], [3.556, 6.734, 7.96], [1.94, 3.376, 0.637], [2.188, 6.063, 5.48], [0.506, 7.944, 7.263], [4.12, 7.265, 10.387], [1.114, 9.779, 4.593], [2.505, 4.331, 7.996], [7.913, 10.271, 4.14], [6.228, 1.941, 2.013], [2.771, 7.099, 1.599], [6.559, 1.577, 9.089]]}}, "structure_relaxed_by_dft": {"cubic_cell_side_angstrom": 10.846, "positions_angstrom": {"B": [[4.616, 1.289, 4.971], [0.117, 0.463, 10.834], [4.448, 2.189, 6.553], [3.621, 8.103, 6.452], [0.062, 9.533, 10.502], [10.512, 9.36, 8.642], [0.545, 5.111, 8.464], [5.5, 4.267, 10.529], [2.217, 2.857, 4.879], [3.26, 3.497, 3.579], [7.058, 6.582, 9.534], [8.73, 6.007, 6.376], [6.953, 3.46, 9.869], [4.79, 4.059, 4.306], [4.978, 9.159, 3.241], [6.704, 7.285, 4.921], [8.176, 4.717, 9.373], [8.135, 8.368, 4.934], [8.472, 3.487, 10.722], [3.257, 4.375, 5.11], [8.111, 10.584, 10.091], [5.88, 5.117, 1.171], [4.646, 3.898, 6.124], [4.771, 2.418, 3.561], [8.837, 4.192, 1.521], [8.406, 9.622, 8.636], [6.952, 6.575, 0.797], [2.034, 8.9, 6.267], [3.27, 9.562, 7.358], [3.026, 3.241, 6.416], [9.099, 7.381, 4.023], [0.257, 1.391, 9.196], [3.192, 1.679, 3.964], [8.652, 6.008, 1.338], [5.607, 2.725, 5.236], [3.647, 9.552, 2.23], [9.5, 10.446, 7.488], [9.48, 7.507, 5.803], [3.667, 8.0, 3.371], [9.255, 9.09, 10.067], [5.696, 6.011, 10.522], [0.29, 0.192, 7.91], [3.012, 1.563, 5.754], [7.377, 5.09, 2.05], [6.874, 3.578, 0.933], [1.555, 6.134, 7.409], [6.936, 6.04, 6.056], [9.614, 6.03, 4.773], [9.768, 1.297, 7.913], [6.359, 4.993, 9.147], [1.027, 10.636, 9.478], [7.74, 7.516, 6.404], [9.472, 10.411, 0.384], [8.252, 0.544, 8.488], [9.373, 5.012, 0.083], [5.494, 7.464, 3.63], [4.626, 8.312, 4.905], [2.776, 7.88, 4.922]], "Si": [[0.888, 3.315, 9.495], [5.244, 9.352, 6.866], [0.72, 7.851, 0.765], [2.112, 4.824, 2.388], [1.821, 0.133, 6.527], [3.071, 10.391, 9.184], [5.516, 5.277, 7.301], [9.444, 4.775, 7.781], [0.896, 1.418, 1.54], [9.733, 9.676, 5.604], [9.67, 7.538, 2.17], [9.269, 1.573, 10.131], [2.311, 0.132, 2.935], [5.574, 10.398, 4.766], [0.406, 5.149, 4.159], [6.393, 8.392, 1.756], [6.341, 10.827, 0.418], [3.748, 3.387, 9.943], [8.804, 7.038, 10.348], [0.203, 2.949, 4.759], [9.507, 2.781, 6.573], [10.019, 2.72, 2.615], [8.466, 9.628, 1.971], [7.022, 8.222, 8.114], [5.514, 5.509, 3.086], [0.141, 5.934, 10.244], [4.352, 9.47, 0.277], [7.817, 5.172, 4.423], [8.126, 1.631, 3.322], [4.326, 1.515, 8.578], [7.614, 2.921, 5.174], [3.566, 6.677, 7.99], [1.978, 3.282, 0.663], [2.121, 6.008, 5.417], [0.462, 7.934, 7.251], [4.091, 7.183, 10.382], [1.106, 9.749, 4.612], [2.488, 4.353, 8.009], [7.885, 10.293, 4.163], [6.197, 1.94, 2.014], [2.79, 7.052, 1.632], [6.594, 1.614, 8.987]]}}, "run_times": ["melt and quenches on learned NEPs in LAMMPS, and an anneal on PET-MAD-S 1.6, 6 runs (100 atoms): 4,937 to 6,107 s each on 4 vCPUs (AMD EPYC).", "r²SCAN+rVV10 relaxation in VASP, 6 runs (100 atoms): 216 to 1,546 s each on 16 vCPUs (AMD EPYC, Intel Xeon).", "r²SCAN response to a field in VASP, with no result, 2 runs: 35 to 40 s each on 16 vCPUs (AMD EPYC).", "r²SCAN+rVV10 elastic constants in VASP, with no result: 256 s on 16 vCPUs (AMD EPYC).", "HSE06 levels in VASP, 4 runs (100 atoms): 44 to 60 s each on 16 vCPUs (AMD EPYC, Intel Xeon).", "r²SCAN optical spectrum in VASP, 4 runs (100 atoms): 162 to 674 s each on 16 vCPUs (AMD EPYC, Intel Xeon).", "r²SCAN response to a field in VASP, 2 runs (100 atoms): 1,306 to 1,549 s each on 16 vCPUs (AMD EPYC).", "r²SCAN+rVV10 force constants in VASP (100 atoms): 462 s on 16 vCPUs (Intel Xeon).", "r²SCAN+rVV10 elastic constants in VASP, 5 runs (100 atoms): 404 to 1,153 s each on 16 vCPUs (AMD EPYC, Intel Xeon).", "a step, with no result: 4,400 s on 16 vCPUs (AMD EPYC)."]}